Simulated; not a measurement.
{"formula": "CaGaSiH", "space_group": "P3m1", "property": "refractive index and optical absorption", "method": {"name": "r²SCAN by independent particles, moved to HSE06's gap, without excitons, local fields, phonons or spin–orbit coupling", "program": "dft", "known_error": "In our tests on 54 crystals with direct gaps over 1.2 eV, it missed the refractive index measured below the gap by 3% on average, while Abbe numbers were about a quarter too high, and absorption near the edge was often only half the measured."}, "caution": "Some of these results are doubtful; see the notes after them.", "structure": {"cell": {"a": 4.066, "c": 4.757}, "sites": [["Ca", "1a", 0, 0, 0], ["Ga", "1b", "1/3", "2/3", 0.4426], ["Si", "1c", "2/3", "1/3", 0.5626], ["H", "1b", "1/3", "2/3", 0.0784]], "relaxed_in": "r²SCAN", "starting_structure": "a calculated one from the Materials Project"}, "values": {"refractive_index_at_long_wavelengths": 3.53, "electronic_permittivity": 12.5, "refractive_index_at_589_nm": 4.67, "refractive_index_at_589_nm_by_polarisation": {"across c": 4.83, "along c": 4.33}, "birefringence_at_long_wavelengths": 0.292, "birefringence_at_589_nm": 0.508, "abbe_number": null, "onset_of_direct_absorption_at_1_per_μm_eV": 1.83, "onset_above_band_gap_eV": 1.08, "onset_of_direct_absorption_at_10_per_μm_eV": 2.13, "direct_absorption_at_589_nm_per_μm": 9.4, "efficiency_of_an_ideal_solar_cell_0.5_μm_thick_by_direct_absorption_percent": 7.6}, "ground_state": {"method": "r²SCAN", "program": "dft", "energy_above_hull_meV_per_atom": 16, "magnetic_order": "none"}, "notes_on_the_results": {"notes": ["Every transition is moved up by 0.28 eV, which makes the least direct gap 1.83 eV, as in HSE06. The band gap in HSE06 is 0.76 eV, and without phonons nothing is absorbed between the two.", "The transition across r²SCAN's least direct gap, at M, is allowed: its Kane energy 2|p|²/m is 1.87 eV, as a mean over polarisations (1.0 across c and 3.6 along c).", "The polarisations' onsets lie close together: their spread, from where one reaches 1 per μm to where all do, is 0.02 eV.", "Up to 9 eV, the mean ε₂, smoothed by 0.1 eV, has a peak of 29 at 3.2 eV.", "Light of 589 nm lies above the direct gap, so the index there is the real part of a complex one, which we haven't tested and which can change fast with the wavelength. The mean index rises by 0.4293 from 656 to 486 nm, for an Abbe number of 8.6, which doesn't count, since the crystal absorbs at or near those wavelengths.", "Sunlight (AM1.5G) offers 57.2 mA/cm² above the band gap of 0.76 eV, of which a film 500 nm thick on a mirror, with no reflection at its front, absorbs 18.5 by direct transitions. With only the radiative loss of a perfect absorber with that gap, a film's efficiency would be 7.6%. With so indirect a gap a real film also absorbs with a phonon's help, as silicon does, and could be far more efficient.", "The onsets share the error of HSE06's gap. In our tests on 27 semiconductors to which it gave under 1 eV, HSE06 missed the measured gap by 0.2 eV on average.", "The remaining notes are on the crystal's structure and ground state.", "In r²SCAN, a gap as narrow as this crystal's is often half the real one, or less."]}, "run_times": {"this_property": ["HSE06 single point with band energies (4 atoms, 288 k-points, bands at 1 k-point): 16 s on 16 vCPUs (Intel Xeon).", "r²SCAN single point with independent-particle optics (4 atoms, 486 k-points, 34 bands, k·p interpolation between the k-points): 27 s on 4 vCPUs (Intel Xeon).", "r²SCAN single point with independent-particle optics (4 atoms, 486 k-points, 1 k-point for the optics, 12 empty bands): 10 s on 4 vCPUs (Intel Xeon).", "Together these used 6.7 vCPU-minutes."]}}